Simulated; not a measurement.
{"series": "Loss of PMe3 from M(CO)5(PMe3) as a neutral molecule, in the gas", "what_changes": "the central atom, M", "about": "These values are gathered from the members' own records, and the series may have further members that aren't given here. A pair of members is compared in the methods that have both. The methods disagree on it if two put it in opposite orders, each by more than any stated margin, and it's otherwise too close to tell if one is within that margin. Signs are counted likewise. A percentage is null where the mean size is within the margin. Agreement between methods doesn't show that they're right.", "quantities": [{"quantity": "the reaction's enthalpy at 298 K, in kJ/mol", "methods_and_checks": ["Single points, in Gaussian bases, on PBE0-D3(BJ) structures, with shared vibrational and spin–orbit terms. CCSD(T) is in a triple-zeta basis, with MP2's correction to quadruple zeta. A member may never have been made. The check that follows covers only the members that are marked as within it. On 25 measured binding enthalpies of neutral ligands (mostly CO on transition metals, and amines and ethers on group 13), ωB97M-V is off by a mean of 13 kJ/mol (12%), and misses the marks that were set beforehand."], "members": [{"member": "Cr(CO)5(PMe3)", "note": "It's within the check. The DFT code warned of Cr(CO)5(PMe3) in CCSD(T) (failed full ci check), so that method's value is less sure.", "ωB97M-V": 193.3, "PBE0-D3(BJ)": 213.8, "r²SCAN-D4": 210.1, "ωB97M(2)": 228.9, "CCSD(T)": 214.9}, {"member": "Mo(CO)5(PMe3)", "note": "It's within the check.", "ωB97M-V": 188.3, "PBE0-D3(BJ)": 200.7, "r²SCAN-D4": 191.2, "ωB97M(2)": 203.0, "CCSD(T)": 197.9}, {"member": "W(CO)5(PMe3)", "note": "It's within the check.", "ωB97M-V": 218.8, "PBE0-D3(BJ)": 228.7, "r²SCAN-D4": 218.9, "ωB97M(2)": 231.8, "CCSD(T)": 221.4}], "agreement": {"margin": 4.0, "all methods": {"on_each_member's_sign": {"agree": 3, "disagree": 0}, "on_each_pair's_order": {"agree": 2, "disagree": 0, "too_close_to_tell": 1}}, "PBE0-D3(BJ) against ωB97M-V": {"on_each_member's_sign": {"agree": 3, "disagree": 0}, "on_each_pair's_order": {"agree": 3, "disagree": 0}, "mean_difference": 14.3, "mean_absolute_difference_as_percent_of_the_mean_size": 7.1, "mean_absolute_difference_in_changes_between_members_as_percent_of_their_mean_size": 34.8}, "r²SCAN-D4 against ωB97M-V": {"on_each_member's_sign": {"agree": 3, "disagree": 0}, "on_each_pair's_order": {"agree": 3, "disagree": 0}, "mean_difference": 6.6, "mean_absolute_difference_as_percent_of_the_mean_size": 3.3, "mean_absolute_difference_in_changes_between_members_as_percent_of_their_mean_size": 54.8}, "ωB97M(2) against ωB97M-V": {"on_each_member's_sign": {"agree": 3, "disagree": 0}, "on_each_pair's_order": {"agree": 2, "disagree": 0, "too_close_to_tell": 1}, "mean_difference": 21.1, "mean_absolute_difference_as_percent_of_the_mean_size": 10.5, "mean_absolute_difference_in_changes_between_members_as_percent_of_their_mean_size": 74.1}, "CCSD(T) against ωB97M-V": {"on_each_member's_sign": {"agree": 3, "disagree": 0}, "on_each_pair's_order": {"agree": 3, "disagree": 0}, "mean_difference": 11.3, "mean_absolute_difference_as_percent_of_the_mean_size": 5.6, "mean_absolute_difference_in_changes_between_members_as_percent_of_their_mean_size": 62.3}}}, {"quantity": "the length of the bond that breaks, in Å", "methods_and_checks": ["Relaxed in PBE0-D3(BJ), in the DFT code. On 33 measured gas-phase bond lengths, PBE0-D3(BJ) is off by a mean of 0.009 Å (0.5%), and passes the marks that were set beforehand."], "members": [{"member": "Cr(CO)5(PMe3)", "PBE0-D3(BJ)": 2.339}, {"member": "Mo(CO)5(PMe3)", "PBE0-D3(BJ)": 2.499}, {"member": "W(CO)5(PMe3)", "PBE0-D3(BJ)": 2.495}]}]}